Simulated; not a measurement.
{"formula": "CaFe2O(BO3)2", "space_group": "R32", "property": "relaxed structure and formation energy", "method": {"name": "r²SCAN+U (U = 2.5 eV on Fe)", "program": "dft", "known_error": "On oxides and halides with a U in our tests, it missed measured formation enthalpies by 0.03 eV per atom and volumes by 1% on average. Its competing phases and elements may have used any of our builds. Put on one zero, their energies agreed within 0.13 meV per atom in nine of ten, but about one magnetic run in fifty ended in another state."}, "notes": ["A learned potential took the relaxation's first steps, and DFT finished it. No distortion of lower symmetry was looked for, except any that an order of spins or orbitals brings, so the crystal may be unstable against one.", "The hull is built from a list of measured and predicted phases of these elements, in the same method. Most of those were relaxed by a learned potential and then loosely by DFT, which in a few left the potential's cell as it was.", "The energies of the metals with a U, and of O₂, F₂ and Cl₂, each have a shift that is fitted to measured formation enthalpies.", "A label such as O1 counts that element's sites, in the structure's order.", "The formation energy is relative to fcc Ca, Fe's fitted energy, α-rhombohedral B and O₂'s fitted energy.", "Our list of phases has no other structure of this formula, so none was compared.", "Its gap is called direct or indirect in the zone of the magnetic cell, which is twice as large as the crystal's primitive cell and folds its bands.", "In our tests on oxides, the gap in r²SCAN with a U missed measured ones by 0.5 eV on average, and was about as often too wide as too narrow.", "r²SCAN+U can choose the wrong magnetic order, or give one to a crystal that really has none."], "structure": {"cell": {"a": 4.927, "c": 24.367}, "sites": [["Ca", "3a", 0, 0, 0], ["Fe", "6c", 0, 0, 0.4271], ["B", "6c", 0, 0, 0.2702], ["O", "3b", 0, 0, 0.5], ["O", "18f", 0.0145, 0.7289, 0.2716]], "relaxed_in": "r²SCAN+U (U = 2.5 eV on Fe)", "before_relaxation": {"source": "a calculated one from the Alexandria database", "space_group": "R32", "cell": {"a": 4.968, "c": 24.902}, "sites": [["Ca", "3a", 0, 0, 0], ["Fe", "6c", 0, 0, 0.427], ["B", "6c", 0, 0, 0.2708], ["O", "3b", 0, 0, 0.5], ["O", "18f", 0.016, 0.7299, 0.2722]]}}, "values": {"formation_energy_eV_per_atom": -2.398, "energy_above_hull_meV_per_atom": 73, "band_gap_eV": 3.34, "gap_is_direct": true, "least_direct_gap_eV": 3.34, "density_g_per_cm3": 2.78, "volume_Å3_per_atom": 14.23, "magnetic_order": "antiferromagnetic", "kind_of_order_is_decided_in_this_method": true, "net_moment_μB_per_formula_unit": 0.0, "dimensions_of_bonding": 3, "is_polar": false, "nearest_neighbours_Å": {"B–O": 1.37, "Fe–O": 1.78, "Ca–O": 2.38}, "neighbours": {"Ca": "6 O at 2.38 Å [CaO₆ trigonal prism]", "Fe": "4 O (1 at 1.78 and 3 at 1.91 Å) [FeO₄ tetrahedron, angles 104 to 114°]", "B": "3 O at 1.37 Å", "O1": "2 Fe at 1.78 Å (180° apart)", "O2": "1 B at 1.37 Å, 1 Fe at 1.91 Å (B–O–Fe 126°) and 1 Ca at 2.38 Å"}, "shortest_distances_of_other_pairs_Å": {"Fe–Fe": 3.55, "Ca–Fe": 3.65}, "lowest_mixture_of_other_formulas": [{"formula": "CaB2O4", "space_group": "Pccn", "share_of_atoms": 0.583, "formation_energy_eV_per_atom": -3.019, "structure_is_from": "the Materials Project"}, {"formula": "Fe2O3", "space_group": "R-3c", "share_of_atoms": 0.417, "formation_energy_eV_per_atom": -1.703, "structure_is_from": "the Materials Project"}], "energy_above_that_mixture_meV_per_atom": 73}, "notes_on_the_results": {"notes": ["Through its 6 O, Ca shares corners with 6 Fe and 6 B. Through its 4 O, Fe shares corners with 3 Ca, 1 Fe (Fe–O–Fe 180°) and 3 B. Through its 3 O, B shares corners with 3 Ca and 3 Fe.", "Occupations of the d shells' natural orbitals, out of 1 for each spin, with U = 2.5 eV on Fe: Fe, majority 1.00 × 2, 0.99 × 3 and minority 0.22 × 3, 0.10 × 2."]}, "run_times": {"relaxation_and_ground_state": ["The learned potential PET-OMat, first guess at the structure, which DFT may not use (12 atoms): 11 s on 4 vCPUs (AMD EPYC).", "r²SCAN+U single point, 10 runs: from 9 s (12 atoms, 64 k-points, light settings) to 29 s (12 atoms, 256 k-points, spin-polarised) on 4 vCPUs (AMD EPYC), summing to 2.9 min.", "r²SCAN+U single point, 7 runs (24 atoms, spin-polarised): from 10 s (32 k-points, light settings) to 32 s (128 k-points) on 16 vCPUs (AMD EPYC), summing to 1.9 min.", "r²SCAN+U relaxation (12 atoms, 64 k-points, spin-polarised, 5 steps): 29 s on 4 vCPUs (AMD EPYC).", "r²SCAN+U relaxation, 2 runs (24 atoms, 36 k-points, spin-polarised, 6 steps): 22 to 29 s each on 16 vCPUs (AMD EPYC).", "r²SCAN+U single point with band energies, 3 runs (24 atoms, 128 k-points, spin-polarised): from 51 s (bands at 40 k-points) to 58 s (bands at 64 k-points) on 16 vCPUs (AMD EPYC), summing to 2.8 min.", "Together these used 1.7 vCPU-hours."]}}